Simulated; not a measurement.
{"formula": "Ta3TeI7", "space_group": "P6_3mc", "property": "one free layer's structure and bands, and the energy to peel it off the crystal", "method": {"name": "r²SCAN+rVV10", "program": "dft", "known_error": "In our tests its exfoliation energies lay within the wide scatter of measurements for three crystals and 35% under the one measurement for a fourth, the gaps of 11 monolayers were on average a fifth narrower than tunnelling spectra give on a substrate (which itself narrows them), and the ionisation energies of three dichalcogenides were within 0.15 eV of the usual values on a substrate, so that with the narrow gaps their affinities came out 0.4 to 0.6 eV too large, while wide-gap BN's ionisation energy was 1.5 eV too small."}, "notes": ["The layer is polar, so its ionisation energies and affinities are for its lower face and then its upper one, by the heights in its structure.", "The shortest contact between the crystal's layers is Te–I.", "The layer was relaxed with about 14 Å of vacuum between its images, keeping its symmetry, and wasn't tested for distortions or unstable vibrations. Its cell is converged to about 0.3% by its stress, with any steps made between relaxations in fixed cells.", "The space group and the ground state are the bulk crystal's, as are the sizes of the errors in the later notes, though their warnings about the method hold for the layer too."], "caution": "Some of these results are doubtful; see the notes after them.", "values": {"exfoliation_energy_meV_per_Å2": 17.9, "exfoliation_energy_meV_per_atom": 82, "layer_band_gap_eV": 0.86, "layer_gap_is_direct": null, "layer_least_direct_gap_eV": 0.87, "layer_least_direct_gap_at": "Γ", "layer_ionisation_energy_eV": [4.68, 5.4], "layer_electron_affinity_eV": [3.82, 4.54], "layer_step_in_vacuum_level_eV": 0.72, "layer_magnetic_order": "none", "layer_thickness_between_outermost_nuclei_Å": 3.98, "layer_strain_when_freed_percent": 0.0, "layer_spacing_in_the_crystal_Å": 7.01, "shortest_contact_between_layers_Å": 3.8}, "structure": {"free_layer": {"layer_group_in_its_standard_setting": "p3m1", "cell": {"a": 7.62, "b": 7.62, "gamma": 120.0}, "columns": ["element", "x", "y", "height_Å"], "atoms": [["Ta", 0.2608, 0.1304, -0.117], ["Ta", 0.8696, 0.1304, -0.117], ["Ta", 0.8696, 0.7392, -0.117], ["Te", 0.0, 0.0, 1.989], ["I", 0.1682, 0.3363, -1.989], ["I", 0.1682, 0.8318, -1.989], ["I", 0.6637, 0.8318, -1.989], ["I", 0.6667, 0.3333, -1.581], ["I", 0.004, 0.502, 1.385], ["I", 0.498, 0.502, 1.385], ["I", 0.498, 0.996, 1.385]], "relaxed_in": "r²SCAN+rVV10"}, "bulk_crystal": {"cell": {"a": 7.62, "c": 14.027}, "sites": [["Ta", "6c", 0.1303, 0.8697, 0], ["Te", "2a", 0, 0, 0.1492], ["I", "2b", "1/3", "2/3", 0.8954], ["I", "6c", 0.1692, 0.8308, 0.3686], ["I", "6c", 0.4984, 0.5016, 0.6092]], "relaxed_in": "r²SCAN+rVV10", "starting_structure": "a calculated one from the Materials Project"}}, "ground_state": {"method": "r²SCAN+rVV10", "program": "dft", "energy_above_hull_meV_per_atom": 0, "magnetic_order": "none"}, "notes_on_the_results": {"notes": ["The layer's gap comes out indirect, with its valence top at M and its conduction bottom at Γ, but by under 0.1 eV, too little for the method to settle.", "The layer's gap in HSE06 isn't given, since that is set up only for a layer with a gap of its own whose two faces' vacuum levels differ by under 0.5 eV.", "In the DFT code's r²SCAN+rVV10, with no dipole correction, the layer's gap is 0.83 eV with spin–orbit coupling and 0.86 eV without. Without the dipole correction, the field of the layer's images can move both these results, so neither can be set against the 0.86 eV that it has with that correction.", "The gap with spin–orbit coupling isn't given as a value, since its run lacks a dipole correction.", "The layer's values leave out spin–orbit coupling, which can narrow a gap by several tenths of an eV, and move its edges, where they have Ta, Te or I states.", "The remaining notes are on the crystal's structure and ground state.", "At its size, the gap in r²SCAN+rVV10 is typically 20 to 40% too narrow, by our tests, and can be under half the real one."]}, "run_times": {"this_property": ["r²SCAN+rVV10 single point, 4 runs: from 19 s (11 atoms, 16 k-points, cell with vacuum) to 34 s (22 atoms, 48 k-points) on 4 vCPUs (AMD EPYC), summing to 1.7 min.", "r²SCAN+rVV10 single point, 8 runs (22 atoms, 48 k-points): 14 to 32 s each on 16 vCPUs (AMD EPYC), summing to 3.2 min.", "r²SCAN+rVV10 relaxation in a fixed cell (11 atoms, 16 k-points, cell with vacuum, 5 steps): 7 s on 16 vCPUs (AMD EPYC).", "r²SCAN+rVV10 single point with band energies, 4 runs (11 atoms, 16 k-points, cell with vacuum): from 13 s (bands at 33 k-points) to 22 s (bands at 32 k-points) on 16 vCPUs (AMD EPYC), summing to 76 s.", "r²SCAN+rVV10+SOC single point with band energies (11 atoms, 36 k-points, bands at 8 k-points, cell with vacuum): 40 s on 16 vCPUs (AMD EPYC).", "Together these used 91 vCPU-minutes."]}}